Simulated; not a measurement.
{"formula": "La3Ru2Au", "space_group": "P4/mmm", "property": "plasma frequency and Fermi velocity", "method": {"name": "r²SCAN", "program": "The DFT code and BoltzTraP2 26.3.1", "known_error": "In our tests on 28 metals, its plasma frequencies missed the measured ones by 13% in the median and were mostly too high, most of all in the magnets Fe and FeSn, at 1.7 and 2.6 times the measured."}, "notes": ["BoltzTraP2 interpolated the bands from 140 irreducible k-points. The sums over the Fermi surface are at 300 K, without spin–orbit coupling. The plasma frequency is Drude's, unscreened. All electrons are taken to have one mean free path λ, which isn't calculated. Correlations that make electrons heavier are left out."], "values": {"plasma_frequency_eV": 3.51, "rms_fermi_velocity_1e5_m_per_s": 5.8, "resistivity_times_mean_free_path_1e-16_ohm_m2": 24.1, "lowest_plasma_frequency_eV": 3.46, "highest_plasma_frequency_eV": 3.61, "resistivity_times_mean_free_path_along_best_axis_1e-16_ohm_m2": 22.3, "resistivity_times_mean_free_path_along_worst_axis_1e-16_ohm_m2": 25.0}, "structure": {"cell": {"a": 3.537, "c": 11.421}, "sites": [["La", "1a", 0, 0, 0], ["La", "2g", 0, 0, 0.3137], ["Ru", "2h", 0.5, 0.5, 0.1649], ["Au", "1d", 0.5, 0.5, 0.5]], "relaxed_in": "r²SCAN", "starting_structure": "a calculated one from the Alexandria database"}, "ground_state": {"method": "r²SCAN", "program": "dft", "energy_above_hull_meV_per_atom": 80, "magnetic_order": "none"}, "notes_on_the_results": {"notes": ["The plasma frequency is 3.46 eV in the ab plane and 3.61 along c, with a root mean square of 3.51. On their own k-mesh, these sums have 0.33 states per eV and atom at the Fermi level.", "The resistivity times λ is 25.0 × 10⁻¹⁶ Ω m² in the ab plane and 22.3 along c, with a harmonic mean of 24.1."]}, "run_times": {"this_property": ["r²SCAN single point with band energies, 2 runs (6 atoms, 324 k-points): 17 s (bands at 60 k-points) and 18 s (bands at 140 k-points) on 4 vCPUs (AMD EPYC).", "r²SCAN single point with band energies (6 atoms, 324 k-points, bands at 320 k-points): 12 s on 16 vCPUs (AMD EPYC).", "BoltzTraP2, band interpolation and Boltzmann transport, 2 runs (6 atoms): 4 s (5 bands, 60 irreducible k-points) and 5 s (6 bands, 140 irreducible k-points) on 4 vCPUs (Intel Xeon).", "Together these used 6.1 vCPU-minutes."]}}